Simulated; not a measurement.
{"formula": "Ca3P6O6N8", "space_group": "P-3", "property": "Seebeck coefficient against doping and temperature", "of": {"carriers": "holes"}, "method": {"name": "Boltzmann equation at a constant relaxation time, on HSE06's bands with spin–orbit coupling, as our own script fitted them to its levels and r²SCAN's", "program": "The DFT code and BoltzTraP2 26.3.1", "known_error": "In our only tests with gaps over 1 eV in r²SCAN, on three oxides and TiCoSb, whose gaps reach 2.2 eV, it fell short of all 14 measured coefficients, typically by a third."}, "notes": ["BoltzTraP2 interpolated the bands from 50 k-points that symmetry leaves distinct, and misses further points near the edges by about 1 meV.", "Each mass is that of one parabolic band with as many holes and the same conductivity or Seebeck coefficient.", "While one sign of carrier conducts, the coefficient depends on how the relaxation time changes with energy, and not on its length. The second set of values has scattering in proportion to the density of states, which in doped crystals missed measurements by more, nearly always falling short, and sometimes had the wrong sign.", "The highest power factor is sought among the dopings of 10¹⁷ to 10²¹ per cm³ that give the coefficient the carriers' own sign, and leave the Fermi level within 0.5 eV of the gap.", "Doping only moves the Fermi level in the static crystal's bands, which is crude at 10²¹ per cm³. Phonon drag and polarons are left out, and whether the crystal can be so doped or so heated isn't calculated.", "The remaining notes are on the crystal's structure and ground state.", "The gap in r²SCAN is typically 20 to 30% too narrow, by our tests."], "caution": "Some of these results are doubtful; see the notes after them.", "values": {"net_doping_per_cm3": [1e+18, 1e+19, 1e+20, 1e+21], "seebeck_coefficient_microvolt_per_K": {"300 K": [607, 409, 214, 51], "600 K": [675, 476, 279, 93], "900 K": [710, 511, 313, 118]}, "seebeck_coefficient_with_scattering_by_density_of_states_microvolt_per_K": {"300 K": [570, 373, 189, 42], "600 K": [653, 455, 260, 78], "900 K": [690, 492, 294, 101]}, "seebeck_coefficient_by_axis_microvolt_per_K": {"a": {"300 K": [608, 410, 215, 51], "600 K": [675, 477, 279, 93], "900 K": [710, 512, 314, 119]}, "c": {"300 K": [540, 342, 145, 1], "600 K": [599, 401, 203, 22], "900 K": [635, 437, 239, 52]}}, "conductivity_over_relaxation_time_1e18_per_ohm_m_s": {"300 K": [0.019, 0.19, 1.9, 16], "600 K": [0.017, 0.17, 1.7, 16], "900 K": [0.016, 0.16, 1.6, 15]}, "conductivity_over_relaxation_time_by_axis_1e18_per_ohm_m_s": {"a": {"300 K": [0.028, 0.28, 2.7, 24], "600 K": [0.026, 0.26, 2.6, 23], "900 K": [0.024, 0.24, 2.4, 22]}, "c": {"300 K": [0.00079, 0.0078, 0.064, 0.16], "600 K": [0.00041, 0.0041, 0.037, 0.15], "900 K": [0.00027, 0.0027, 0.025, 0.13]}}, "fermi_level_below_the_valence_band_top_eV": {"300 K": [-0.12, -0.06, 0.01, 0.15], "600 K": [-0.29, -0.17, -0.05, 0.14], "900 K": [-0.48, -0.3, -0.11, 0.13]}, "conductivity_mass_in_electron_masses": {"300 K": [1.5, 1.5, 1.5, 1.7], "600 K": [1.6, 1.6, 1.6, 1.8], "900 K": [1.7, 1.7, 1.8, 1.9]}, "seebeck_mass_in_electron_masses": {"300 K": [2.4, 2.4, 2.3, 1.7], "600 K": [2.0, 2.0, 2.0, 1.6], "900 K": [1.8, 1.8, 1.8, 1.5]}, "highest_power_factor_over_relaxation_time_1e10_W_per_m_K2_s": {"300 K": 9.2, "600 K": 18, "900 K": 24}, "doping_at_that_power_factor_per_cm3": {"300 K": 2e+20, "600 K": 4e+20, "900 K": 5e+20}, "seebeck_coefficient_at_that_power_factor_microvolt_per_K": {"300 K": 162, "600 K": 169, "900 K": 179}, "gap_of_these_bands_eV": 5.77}, "structure": {"cell": {"a": 7.224, "c": 5.834}, "sites": [["Ca", "1a", 0, 0, 0], ["Ca", "2d", "1/3", "2/3", 0.1184], ["P", "6g", 0.1779, 0.3966, 0.6172], ["O", "6g", 0.0748, 0.3605, 0.8532], ["N", "2d", "1/3", "2/3", 0.5878], ["N", "6g", 0.0334, 0.3338, 0.3896]], "relaxed_in": "r²SCAN", "starting_structure": "a guess, made by putting other elements into another crystal's structure, and relaxing or resizing it with learned potentials"}, "ground_state": {"method": "r²SCAN", "program": "dft", "energy_above_hull_meV_per_atom": 4, "magnetic_order": "none"}, "notes_on_the_results": {"notes": ["The bands are r²SCAN's, corrected by a fit to HSE06's own levels at 36 k-points. Near the edges the fit misses a point that is left out of it by about 2 meV, on average.", "The bands have a gap of 5.77 eV, against a gap of 4.83 eV in r²SCAN with spin–orbit coupling.", "Within 0.3 eV of their top, the valence bands have maxima at A (one valley). Valleys with a barrier of under 15 meV between them count as one.", "The values without an axis are for grains of all orientations side by side. It can conduct under 5% as well along c as it does at best, so the coefficient there is of little use."]}, "run_times": {"this_property": ["r²SCAN+SOC single point with band energies, 4 runs (23 atoms, 4×4×4 k-mesh): from 12 s (bands at 6 k-points) to 27 s (bands at 50 k-points) on 16 vCPUs (AMD EPYC), summing to 70 s.", "Gaussian-process model of a hybrid's correction to the bands, 3 runs: 1 s each on 4 vCPUs (Intel Xeon), summing to 3 s.", "HSE06+SOC single point with band energies, 2 runs (23 atoms, 18 k-points, light settings): 2.9 min (bands at 12 k-points) and 4.2 min (bands at 18 k-points) on 16 vCPUs (AMD EPYC).", "BoltzTraP2, band interpolation and Boltzmann transport (23 atoms, 11 bands, 50 irreducible k-points): 4 s on 4 vCPUs (Intel Xeon).", "BoltzTraP2, band interpolation and search for valleys (23 atoms, 11 bands, 50 irreducible k-points): 3 s on 4 vCPUs (AMD EPYC).", "Together these used 2.2 vCPU-hours."]}}